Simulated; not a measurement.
{"material": "amorphous B₅₂C₄₈ at 2.981 g/cm³", "nominal_atomic_percent": {"B": 52.0, "C": 48.0}, "how_its_cells_were_made": "Learned potentials (NEPs) cooled 6 melts of about 100 atoms (starting temperature 3700 to 4400 K) at 8.1 to 150 K/ps, at the stated density. Of several coolings of each, the amorphous one of lowest energy was annealed by the learned potential PET-MAD. The amorphous ones were 6 from NEP89. VASP, in r²SCAN+rVV10 without spin, then relaxed each glass's atoms at 0 K. Springs hindered gas molecules from forming while it was hot. The density is an input. So fast a quench leaves far more dangling bonds than a real film has, and the composition may really crystallise or unmix.", "cell": "Number 6 of 6. One cell's values scatter about the glass's.", "atoms_in_the_cell": {"B": 52, "C": 48}, "structure": {"method": "A learned potential's quench, last relaxed in r²SCAN+rVV10 by our DFT code.", "cubic_cell_side_angstrom": 8.592, "positions_angstrom": {"B": [[8.31, 4.8, 0.15], [2.17, 8.37, 8.56], [6.33, 0.89, 6.3], [4.68, 3.08, 5.15], [2.76, 1.84, 3.65], [1.24, 5.91, 3.49], [1.05, 7.63, 6.05], [3.68, 1.75, 0.39], [1.13, 2.85, 0.86], [7.22, 4.02, 3.0], [7.49, 7.36, 8.31], [5.42, 6.06, 7.43], [4.25, 3.57, 0.66], [6.94, 7.69, 2.87], [8.56, 3.12, 7.12], [3.97, 1.41, 4.92], [3.29, 6.24, 0.86], [2.55, 4.84, 2.89], [4.92, 2.62, 7.88], [8.32, 1.96, 4.14], [4.76, 4.35, 7.58], [2.15, 1.1, 6.48], [6.08, 0.3, 3.95], [7.14, 2.49, 0.84], [3.69, 5.84, 7.75], [2.13, 4.88, 4.54], [5.63, 4.51, 5.11], [0.14, 8.3, 3.45], [6.37, 6.28, 0.21], [0.78, 7.47, 0.41], [6.19, 0.33, 7.97], [7.06, 2.55, 6.55], [0.36, 4.79, 4.57], [7.85, 8.56, 5.87], [5.99, 6.37, 1.86], [1.31, 2.09, 4.82], [3.46, 7.23, 6.43], [7.0, 6.46, 5.07], [5.21, 7.88, 2.62], [1.79, 5.1, 6.83], [1.48, 1.83, 2.31], [3.89, 3.03, 6.61], [7.22, 4.35, 6.45], [0.64, 0.44, 8.28], [2.84, 0.84, 2.22], [7.19, 5.87, 3.1], [3.48, 7.05, 4.72], [3.19, 5.56, 5.69], [4.82, 6.84, 0.28], [8.35, 1.58, 5.92], [1.29, 5.9, 0.7], [1.89, 1.35, 0.72]], "C": [[0.13, 6.25, 8.07], [1.33, 3.59, 6.52], [6.87, 4.77, 0.55], [8.48, 5.06, 3.03], [5.88, 6.95, 6.21], [1.88, 3.81, 1.95], [0.63, 6.18, 6.64], [2.4, 0.9, 4.91], [3.04, 8.54, 7.22], [5.16, 3.79, 1.94], [8.49, 3.17, 0.09], [7.76, 0.31, 1.98], [2.4, 2.61, 7.01], [2.04, 7.96, 4.83], [0.6, 0.48, 6.71], [4.88, 2.48, 2.75], [5.13, 0.47, 5.29], [3.92, 0.45, 8.18], [2.42, 5.14, 8.47], [3.72, 5.78, 2.48], [5.3, 0.47, 1.54], [6.24, 1.85, 7.72], [1.44, 7.47, 3.48], [0.23, 1.14, 2.92], [6.57, 3.76, 1.54], [6.35, 3.15, 5.27], [4.25, 1.44, 1.85], [1.35, 3.62, 4.99], [2.43, 2.58, 8.46], [4.0, 2.64, 3.89], [2.7, 3.88, 0.6], [7.48, 7.94, 4.42], [2.53, 7.89, 2.5], [6.3, 4.75, 7.75], [6.64, 1.27, 1.81], [7.04, 2.76, 3.97], [3.8, 7.18, 3.07], [1.0, 5.06, 2.02], [2.25, 7.35, 1.13], [8.22, 8.43, 0.68], [8.12, 5.49, 5.7], [6.81, 7.96, 6.9], [5.06, 5.21, 2.58], [5.0, 8.38, 0.22], [4.77, 7.72, 5.62], [6.18, 1.76, 3.18], [5.99, 5.17, 3.8], [4.29, 4.47, 5.9]]}}, "density": {"method": "It's an input.", "g_per_cm3": 2.98}, "pressure": {"method": "The static pressure at that density, in r²SCAN+rVV10 by our DFT code.", "known_error": "It was within 1.5 GPa of VASP's in 19 films. It depends on the quench, and isn't a prediction of a deposited film's stress.", "caution": "Some of these results are doubtful; see the notes after them.", "gpa": 19.2, "notes_on_the_results": {"caution": ["At this density the quenched network is strongly compressed, so the values below aren't those of a film that is free of stress."]}}, "thermal_conductivity": {"method": "Calculated by the harmonic theory of Allen and Feldman, in r²SCAN+rVV10 without spin, by our plane-wave PAW DFT code. That relaxed the cell's atoms again at its volume, to 0.003 eV/Å, and found its force constants by perturbation theory, at 500 eV and the k-point (¼, ¼, ¼). They were interpolated to 4×4×4 wavevectors. The long-ranged forces of the Born charges are left out in this cell, where the filled and empty levels at that k-point, which may be a defect's, lie within 0.5 eV, and the levels there are smeared by 0.05 eV. A mode's diffusivity sums its couplings to the others by the heat flux, and we gave that sum's delta function a Gaussian's standard deviation of 2.5 meV, which is four spacings of the lower half of the modes. The modes have Bose–Einstein statistics, and the structure is frozen at every temperature. Anharmonicity, the long free paths of sound waves, any electrons' heat and a film's interfaces are left out.", "known_error": "It failed its check, and can read far too low. For 17 films of silicon nitride, silicon and carbon at room temperature, it gave a median 0.7 of the measured value, and 0.4 to 1.0 for eight in ten. It told them apart no better than one constant does. Hydrogenated silicon came out at a third of the measured value, and a bulk diamond-like carbon at under a tenth. Three carbon films read 0.8 to 1.5 at room temperature, and 0.4 to 0.9 at 100 K.", "cautions": ["Some of these results are doubtful; see the notes after them."], "at_300_k_w_per_m_k": 2.05, "along_x_y_and_z_at_300_k_w_per_m_k": [2.09, 1.97, 2.08], "by_temperature_w_per_m_k": {"100 K": 0.466, "150 K": 0.909, "200 K": 1.35, "250 K": 1.73, "300 K": 2.05, "400 K": 2.49, "500 K": 2.77, "600 K": 2.95}, "notes_on_the_results": {"cautions": ["In this cell, halving or doubling the Gaussian changes the value at 300 K by 11%.", "In this cell, halving or doubling the Gaussian changes the value at 100 K by 34%."]}}, "run_times": ["r²SCAN+rVV10 relaxation, perturbation theory and Allen–Feldman sums in our DFT code (100 atoms): 240 s on 16 vCPUs (AMD EPYC)."]}